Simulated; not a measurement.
{"formula": "YF3", "space_group": "P6_3cm", "property": "refractive index and optical absorption", "method": {"name": "r²SCAN by independent particles, moved to HSE06's gap, without excitons, local fields, phonons or spin–orbit coupling", "program": "dft", "known_error": "In our tests on 54 crystals with direct gaps over 1.2 eV, it missed the refractive index measured below the gap by 3% on average, while Abbe numbers were about a quarter too high, and absorption near the edge was often only half the measured."}, "notes": ["The onsets rest on HSE06's gap, which is too narrow in such halides, and leave out excitons, which lower a real edge and so take back part of that error. In our tests on five, that gap lay from 1.5 eV under the measured edge of absorption to 0.3 above it.", "The remaining notes are on the crystal's structure and ground state.", "The gap of a halide in r²SCAN is typically 25 to 35% too narrow, by our tests."], "structure": {"cell": {"a": 6.763, "c": 6.949}, "sites": [["Y", "6c", 0.3245, 0, 0], ["F", "2a", 0, 0, 0.0734], ["F", "4b", "1/3", "2/3", 0.4561], ["F", "6c", 0.2716, 0, 0.3311], ["F", "6c", 0.3852, 0, 0.6737]], "relaxed_in": "r²SCAN", "starting_structure": "a guess, made by putting other elements into another crystal's structure, and relaxing or resizing it with learned potentials"}, "values": {"refractive_index_at_long_wavelengths": 1.59, "electronic_permittivity": 2.52, "refractive_index_at_589_nm": 1.6, "refractive_index_at_589_nm_by_polarisation": {"across c": 1.6, "along c": 1.59}, "birefringence_at_long_wavelengths": 0.007, "birefringence_at_589_nm": 0.008, "abbe_number": 99, "onset_of_direct_absorption_at_1_per_μm_eV": 10.21, "onset_above_band_gap_eV": 0.13, "onset_of_direct_absorption_at_10_per_μm_eV": 10.47, "direct_absorption_at_589_nm_per_μm": 0, "efficiency_of_an_ideal_solar_cell_0.5_μm_thick_by_direct_absorption_percent": 0.0}, "measured": ["Measured on YF3 (Pnma): electronic permittivity 2.397 (along b, 295 K, polarized infrared reflectance).", "Measured on YF3 (Pnma): electronic permittivity 2.453 (along c, 295 K, polarized infrared reflectance).", "Measured on YF3 (Pnma): refractive index 1.46 (at 2500 nm)."], "ground_state": {"method": "r²SCAN", "program": "dft", "energy_above_hull_meV_per_atom": 29, "magnetic_order": "none"}, "notes_on_the_results": {"notes": ["Every transition is moved up by 1.56 eV, which makes the least direct gap 10.10 eV, as in HSE06. That is also its band gap, to within 0.02 eV.", "The transition across r²SCAN's least direct gap, at Γ, is weak: its Kane energy 2|p|²/m is 0.33 eV, as a mean over polarisations (0.49 across c and 0.00 along c). That is summed over the 2 transitions within about 0.03 eV of the lowest. The first transition at that point whose mean Kane energy is 1 eV or more lies 0.57 eV higher.", "Some polarisation reaches 1 per μm at 10.11 eV, and at 10.26 eV all of them do, a spread of 0.15 eV. By axis, it is first reached at 10.11 eV across c and 10.26 eV along c. In between, the strongest absorption falls back to 0.88 per μm, at 10.18 eV.", "Up to 17 eV, the mean ε₂, smoothed by 0.1 eV, has a peak of 4.9 at 12.4 eV.", "The remaining notes are on the crystal's structure and ground state.", "The crystal lies 29 meV per atom above another structure of this formula, a measured one (COD 4124705) in space group Pnma."]}, "run_times": {"this_property": ["HSE06 single point with band energies (24 atoms, 3×3×3 k-mesh, bands at 4 k-points): 17 s on 16 vCPUs (AMD EPYC).", "r²SCAN single point with independent-particle optics (24 atoms, 4×4×4 k-mesh, 207 bands, k·p interpolation between the k-points): 87 s on 4 vCPUs (AMD EPYC).", "r²SCAN single point with independent-particle optics (24 atoms, 4×4×4 k-mesh, 1 k-point for the optics, 86 empty bands): 27 s on 4 vCPUs (AMD EPYC).", "Together these used 12 vCPU-minutes."]}}